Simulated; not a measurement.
{"formula": "TlCuPSe3", "space_group": "P2_1/c", "property": "electric field gradients and quadrupole couplings", "method": {"name": "r²SCAN", "program": "dft", "known_error": "In our tests on 74 crystals, 83 quadrupole couplings of various elements lay typically 10% from the measured ones, and within 25% four times in five, though small ones can be far off."}, "notes": ["The gradients are for atoms at rest. Vzz is the tensor's principal value of largest size. A coupling is the size of eQVzz/h, for the isotope's tabulated quadrupole moment Q (Stone, IAEA, INDC(NDS)-0833, 2021). A site's number counts its element's sites in the structure's order.", "Spin–orbit coupling is left out, which can move the gradients at and beside Tl. In our tests it moved some heavy elements' by next to nothing, and Bi's in Bi₂Se₃ by over half.", "We haven't compared a gradient at Tl with measurement, so the known error doesn't cover it.", "The remaining notes are on the crystal's structure and ground state.", "r²SCAN puts Cu's and Ag's filled d levels too high, so such a compound's gap is typically 0.6 to 1.1 eV too narrow, and can close.", "With spin–orbit coupling a gap in r²SCAN is usually too narrow, so it needn't be nearer the real one than the gap without."], "caution": "Some of these results are doubtful; see the notes after them.", "values": {"sites": {"Tl": {"Vzz_1e21_V_per_m2": -6.1, "asymmetry": 0.93}, "Cu": {"Vzz_1e21_V_per_m2": 8.81, "asymmetry": 0.09, "Vzz_axis": "at 86° to its shortest bond (to Se)", "isotope": "63Cu", "quadrupole_coupling_size_MHz": 46.9, "highest_NQR_line_MHz": 23.5}, "P": {"Vzz_1e21_V_per_m2": -0.3, "asymmetry": 0.67}, "Se1": {"Vzz_1e21_V_per_m2": 42.9, "asymmetry": 0.33}, "Se2": {"Vzz_1e21_V_per_m2": 43.2, "asymmetry": 0.26}, "Se3": {"Vzz_1e21_V_per_m2": 42.7, "asymmetry": 0.33}}}, "structure": {"cell": {"a": 7.634, "b": 9.256, "c": 11.476, "beta": 130.62}, "sites": [["Tl", "4e", 0.2149, 0.032, 0.2537], ["Cu", "4e", 0.4162, 0.164, 0.734], ["P", "4e", 0.426, 0.6019, 0.4297], ["Se", "4e", 0.1763, 0.5259, 0.1931], ["Se", "4e", 0.27, 0.2226, 1.0064], ["Se", "4e", 0.2707, 0.7236, 0.5093]], "relaxed_in": "r²SCAN", "starting_structure": "a measured one from the Crystallography Open Database"}, "ground_state": {"method": "r²SCAN", "program": "dft", "energy_above_hull_meV_per_atom": 0, "magnetic_order": "none"}, "notes_on_the_results": {"notes": ["Among the atoms of Cu, Vzz lies along 2 different directions.", "By Löwdin's projections, Cu's d orbitals hold 9.79 electrons, and dxy + dx²−y² − (dxz + dyz)/2 − dz² is −0.04, with z along the axis of Vzz. These counts move charge from anions to cations, so they compare only between sites with like neighbours, and to about 0.03 electron. A positive imbalance makes Vzz more positive, but uneven p orbitals, which aren't counted, often outweigh it.", "Where the asymmetry is near 1, Vzz's sign and axis say little.", "The remaining notes are on the crystal's structure and ground state.", "The ground state's band edges weren't searched for again with spin–orbit coupling, so its gap with that may be too wide."]}, "run_times": {"this_property": ["r²SCAN single point with electric field gradients (24 atoms, 72 k-points): 25 s on 16 vCPUs (AMD EPYC).", "r²SCAN single point (24 atoms, 72 k-points): 36 s on 16 vCPUs (AMD EPYC).", "Together these used 16 vCPU-minutes."]}}